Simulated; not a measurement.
{"formula": "CaMn4Si5O15", "space_group": "P-1", "property": "Bader charges", "method": {"name": "r²SCAN+U (U = 1.7 eV on Mn), with Bader's analysis of the density", "program": "our DFT code", "known_error": "In our tests on over 100 crystals, our DFT code's and VASP's mean charges of an element differed by 0.01 e in the median, and by about 0.3 e at most, in perchlorates, where our DFT code's match a calculation with all the electrons."}, "notes": ["Sites are numbered by element in the order of the structure's list, and are given only where an element's atoms differ by 0.05 e or more.", "A Bader charge is not an oxidation state: in a salt it's usually smaller, and in an alloy it also counts how the atoms share the space.", "Our own script averages the atoms' charges, and gives any maximum of the density on a bond between two like atoms of a non-metal or metalloid to those atoms.", "The remaining notes are on the crystal's structure and ground state.", "In our tests on oxides of divalent Mn or Ni, the gap in r²SCAN with a U was mostly too narrow, by up to 1.8 eV.", "r²SCAN+U can choose the wrong magnetic order, or give one to a crystal that really has none."], "values": {"mean_charges_e": {"Ca": 1.64, "Mn": 1.57, "Si": 3.32, "O": -1.64}, "charges_of_unlike_sites_e": {"O1": -1.69, "O2": -1.69, "O3": -1.61, "O4": -1.7, "O5": -1.61, "O6": -1.7, "O7": -1.7, "O8": -1.61, "O9": -1.6, "O10": -1.6, "O11": -1.61, "O12": -1.6, "O13": -1.61, "O14": -1.6, "O15": -1.61}, "mean_basin_volumes_Å3": {"Ca": 11.7, "Mn": 10.5, "Si": 2.8, "O": 15.2}}, "structure": {"cell": {"a": 6.721, "b": 7.724, "c": 11.846, "alpha": 105.5, "beta": 92.39, "gamma": 93.79}, "sites": [["Ca", "2i", 0.1348, 0.0464, 0.192], ["Mn", "2i", 0.299, 0.3051, 0.4781], ["Mn", "2i", 0.3126, 0.4924, 0.7708], ["Mn", "2i", 0.3752, 0.683, 0.0552], ["Mn", "2i", 0.4671, 0.8828, 0.3517], ["Si", "2i", 0.0026, 0.7794, 0.3748], ["Si", "2i", 0.1377, 0.2705, 0.9704], ["Si", "2i", 0.2087, 0.4616, 0.2389], ["Si", "2i", 0.2533, 0.7466, 0.5896], ["Si", "2i", 0.3446, 0.9268, 0.8459], ["O", "2i", 0.0165, 0.5795, 0.2794], ["O", "2i", 0.0532, 0.7431, 0.5045], ["O", "2i", 0.0816, 0.7422, 0.0879], ["O", "2i", 0.1316, 0.3177, 0.1131], ["O", "2i", 0.1577, 0.9298, 0.352], ["O", "2i", 0.1985, 0.0563, 0.9354], ["O", "2i", 0.1994, 0.8638, 0.7222], ["O", "2i", 0.2354, 0.2017, 0.6313], ["O", "2i", 0.2467, 0.3269, 0.317], ["O", "2i", 0.3071, 0.5525, 0.6003], ["O", "2i", 0.3093, 0.4007, 0.9359], ["O", "2i", 0.3861, 0.7524, 0.8893], ["O", "2i", 0.3949, 0.6005, 0.2314], ["O", "2i", 0.4409, 0.8436, 0.5407], ["O", "2i", 0.4622, 0.9545, 0.1769]], "relaxed_in": "r²SCAN+U (U = 1.7 eV on Mn)", "starting_structure": "a measured one from the Crystallography Open Database"}, "ground_state": {"method": "r²SCAN+U", "program": "our DFT code", "energy_above_hull_meV_per_atom": 0, "magnetic_order": "ferrimagnetic"}, "run_times": {"this_property": ["Our DFT code, r²SCAN+U single point with Bader charges (50 atoms, 90 k-points, spin-polarised): 4.9 min on 16 vCPUs (AMD EPYC)."]}}